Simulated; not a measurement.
{"step": "Ti(CH3)Cp2* → TiCp2* + CH3*", "abbreviations": {"Cp": "cyclopentadienyl, C5H5"}, "face": "C54-TiSi₂(131)", "about": "Part of a network of reactions for the thermal atomic layer deposition of TiSi2 on itself. The slab was cut from the crystal at rev-vdW-DF2's lattice (a = 4.805, b = 8.267, c = 8.541 Å), and is 7.5 Å thick, with its lowest 50% of atoms held and Si and Ti outermost. In rev-vdW-DF2 its surface energy is 10% above that of the lowest face that was tried, (111), at chemical potentials midway between those of the film's equilibria with its two neighbouring solids. In rev-vdW-DF2's tests of this slab with Cl, CO and an adatom, a finer k-mesh than the energies' moved an energy of adsorption by up to 0.01 eV (0.8%), a wider cell (where the site was the same) by 0.008 eV (0.5%), and more held layers by 0.01 eV (0.7%), where the percentages are of those energies' mean size. By rev-vdW-DF2's static energies this ending would take up more Si even at the film's Si-poor limit, so a lone fragment here binds to a face that would probably be partly covered. The film is taken to be this form of the crystal, though it may grow in another, or be amorphous.", "method": "Plane-wave PAW DFT in our DFT code. rev-vdW-DF2 made the structures and vibrations, from starts that learned potentials proposed, and r²SCAN+rVV10, optB88-vdW and RPBE are single points on those structures. optB88-vdW is close kin to rev-vdW-DF2, so their agreement shows little, and RPBE has no dispersion, so it binds large fragments too weakly. A star marks what is adsorbed. Each fragment is alone in its cell on a clean face, where a film that grows is crowded and rough. Energies are electronic, with no zero-point energy unless they say so. The slab is Ti40Si80, with its lowest 60 atoms held, in a cell of 1.84 nm² by 25 Å, with a dipole correction. Its k-mesh is 2×2 shifted for structures and 3×3 for energies, which are extrapolated from a Gaussian smearing of 0.2 eV. Each energy had a search for lower electronic states. rev-vdW-DF2's also tested for a magnet, and the other methods have spin only where it found one. Wavenumbers are with the slab held still, so by the reduced mass the stretch of a bond to one of its atoms is too low, by up to about half where that atom is much the lighter. Reactants and products are each at their lowest found, and apart, from runs that aren't among those timed here. Atoms count as bonded within 1.22 times the sum of their covalent radii plus 0.1 Å, and hollows of different stacking aren't told apart.", "search": "The learned potential PET-MAD began 18 scans and 40 guesses with the bonds half made, and refined the lowest, which it also tried at 24 other places. Another learned potential climbed from 32 copies of the lowest tops. DFT tried 3 of the lowest paths, and a lower one may exist. Moves between sites and conformers are taken to be faster than the step. One calculator jumped between all these structures, which is the likely cause of any warning on its trajectory's energy.", "known_errors": ["Against 15 barriers of small molecules on Ru, Rh, Ir and NiAl, derived from measurements (three are those of functionals that match molecular beams, one of them RPBE), the mean absolute error was 0.41 eV (46% of the mean size) in rev-vdW-DF2, 0.50 (55%) in r²SCAN+rVV10, 0.35 (39%) in optB88-vdW and 0.16 (18%) in RPBE. On average rev-vdW-DF2 put the 7 from the gas 0.56 eV (77%) too low, the 5 splittings on the surface 0.29 eV (31%) too low and the 3 recombinations 0.28 eV (22%) too high. In rev-vdW-DF2, 29 differences between them of over 0.2 eV (0.87 on average) were 58% off, and 86% had the right sign. So rev-vdW-DF2 missed our pass mark (0.2 eV and 25%, with differences under 50% off and 85% right in sign). RPBE met it. Trends between faces are barely tested. No measured case had a halogen, a precursor or a large ligand, or was on Mo or a silicide.", "In all 26 whole reactions that were checked against tabulated enthalpies (of metal halides, carbonyls and RuO₄), all four methods put the way from the gaseous precursor to the film too far uphill, by a mean 1.6 to 1.9 eV a molecule (47% to 57% of the mean size). Their spread doesn't show this error, and how it's shared among the steps is unknown.", "A random 162 steps were searched again on PET-MAD alone, about three times as hard and from another seed. In rev-vdW-DF2 its top was over 0.1 eV lower (about 14% of a typical barrier) in 24, and that much higher in 11. Only 10 of the lower ones were converged saddles that lead to the products, and those were at most 0.5 eV lower.", "As a test of the program alone, VASP made r²SCAN+rVV10 single points on the same structures for 1099 steps of smaller fragments without spin. Its barriers differed from our DFT code's by a mean 0.004 eV (0.6% of their mean size), and by at most 0.03."], "outcome": "The top is a saddle that was converged on DFT's forces, with a negative curvature along its mode. DFT relaxations from its two sides gave the structures before and after it. Those could stop at 0.05 eV/Å, so either may be a shelf and no true minimum.", "top_above_the_reactants_eV": {"rev-vdW-DF2": 0.66, "r²SCAN+rVV10": 0.6, "optB88-vdW": 0.61, "RPBE": 0.57, "range": "0.09 eV, 15% of their mean size (0.06 eV without RPBE)"}, "reaction_energy_eV": {"rev-vdW-DF2": -0.69, "r²SCAN+rVV10": -0.73, "optB88-vdW": -0.64, "RPBE": -0.65, "range": "0.09 eV, 13% of their mean size (0.09 eV without RPBE)", "signs": "agree"}, "rates": {"about": "By transition-state theory, at kT/h over the highest in free energy of the top and the two sides, with no tunnelling, diffusion or count of equivalent paths. Where two fragments meet, a constant is per site, and is to be multiplied by both coverages. The adsorbate's atoms vibrate harmonically on a rigid slab, with imaginary modes and those under 50 cm⁻¹ raised to that, which understates the entropy of what is loosely bound.", "°C": [200, 300, 400], "forward": {"rev-vdW-DF2_zero_point_change_to_the_top_eV": -0.04, "rev-vdW-DF2_prefactor_over_the_top_at_300_°C_per_s": "9.9e+12", "log10_rate_constant_per_s": {"rev-vdW-DF2": [6.4, 7.6, 8.4], "r²SCAN+rVV10": [6.9, 8.0, 8.8], "optB88-vdW": [6.9, 8.0, 8.8], "RPBE": [7.3, 8.3, 9.1], "range": [0.9, 0.7, 0.7], "range_without_RPBE": [0.5, 0.4, 0.4]}}, "backward": {"rev-vdW-DF2_zero_point_change_to_the_top_eV": -0.02, "rev-vdW-DF2_prefactor_over_the_top_at_300_°C_per_s": "1.4e+13", "log10_rate_constant_per_s": {"rev-vdW-DF2": [-1.1, 1.4, 3.2], "r²SCAN+rVV10": [-0.9, 1.6, 3.4], "optB88-vdW": [0.0, 2.3, 4.0], "RPBE": [0.3, 2.6, 4.2], "range": [1.4, 1.2, 1.0], "range_without_RPBE": [1.1, 0.9, 0.8]}}}, "in_rev-vdW-DF2": {"apart": {"Ti(CH3)Cp2*": "Ti to 3 Si and 1 Ti; C to 1 Ti (×6); H to 1 Ti", "TiCp2*": "Ti to 3 Si and 2 Ti; C to 1 Ti (×6); H to 1 Ti", "CH3*": "C to 1 Si"}, "along_the_path": {"before": {"eV_against_the_top_on_the_structures_mesh": -0.65, "parting_Ti1–C2_Å": 2.29, "bonded": "Ti to 3 Si and 1 Ti; C to 1 Ti (×6); H to 1 Ti"}, "top": {"eV_against_the_top_on_the_structures_mesh": 0.0, "parting_Ti1–C2_Å": 3.41, "bonded": "Ti to 3 Si and 2 Ti; C to 1 Ti (×6)"}, "after": {"eV_against_the_top_on_the_structures_mesh": -0.56, "parting_Ti1–C2_Å": 4.31, "bonded": "Ti to 3 Si and 2 Ti; C to 2 Ti; H to 1 Ti; C to 1 Ti (×5)"}}, "at_the_top": {"bonds_to_the_slab_Å": {"Ti1–Si(s)": [2.56, 2.65, 2.8], "Ti1–Ti(s)": [3.1, 3.3], "C2–Ti(s)": [2.18], "C16–Ti(s)": [2.43], "C18–Ti(s)": [2.44], "C20–Ti(s)": [2.41], "C22–Ti(s)": [2.4], "C24–Ti(s)": [2.44]}, "own_bonds_Å": {"Ti1–C6": 2.4, "Ti1–C8": 2.39, "C6–C8": 1.42, "Ti1–C10": 2.41, "C8–C10": 1.42, "Ti1–C12": 2.42, "C10–C12": 1.42, "Ti1–C14": 2.41, "C6–C14": 1.41, "C12–C14": 1.42, "C16–C18": 1.42, "C18–C20": 1.42, "Ti1–C22": 2.48, "C20–C22": 1.42, "C16–C24": 1.41, "C22–C24": 1.44}, "bader_charge_e": -0.29, "bader_charges_e": {"Ti1": 1.33, "C2": -0.47, "C6": -0.14, "C8": -0.16, "C10": -0.14, "C12": -0.15, "C14": -0.14, "C16": -0.12, "C18": -0.13, "C20": -0.14, "C22": -0.28, "C24": -0.16}, "work_function_eV": {"clean": 4.37, "with_it": 4.02}, "d_band_centre_of_the_bonded_atoms_when_clean_eV": 0.96, "moment_of_the_cell_μB": 0.6, "largest_move_of_a_slab_atom_Å": 0.47, "wavenumbers_cm-1": "145i 75 81 86 92 113 128 138 179 185 191 233 251 260 272 277 298 336 364 398 465 575 579 582 588 752 759 783 789 801 807 816 825 826 830 857 877 887 895 987 1007 1009 1031 1049 1059 1066 1071 1105 1123 1130 1241 1245 1338 1354 1362 1363 1365 1367 1407 1418 1423 1428 2861 2929 2946 2979 3108 3126 3127 3136 3138 3143 3144 3152 3168", "structure_Å": "Ti1 0.00 0.00 1.76; C2 1.67 -2.95 2.13; H3 2.47 -3.71 2.01; H4 0.85 -3.46 2.66; H5 2.10 -2.18 2.79; C6 -1.15 -1.69 3.02; H7 -1.12 -2.73 2.72; C8 -0.25 -1.03 3.90; H9 0.61 -1.48 4.39; C10 -0.70 0.31 4.05; H11 -0.22 1.07 4.67; C12 -1.85 0.49 3.24; H13 -2.43 1.40 3.13; C14 -2.13 -0.75 2.62; H15 -2.98 -0.96 1.97; C16 1.41 3.84 2.39; H17 0.93 4.82 2.32; C18 2.79 3.57 2.29; H19 3.58 4.32 2.17; C20 2.99 2.18 2.41; H21 3.94 1.65 2.42; C22 1.71 1.58 2.62; H23 1.64 0.56 3.05; C24 0.73 2.63 2.64; H25 -0.33 2.55 2.83; Si(s) 1.77 -0.03 -0.41; Si(s) -1.05 -0.93 -0.48; Si(s) -1.10 1.60 0.09; Ti(s) 1.00 -2.43 0.12; Ti(s) 1.69 2.48 0.40"}}, "notes": ["Whatever has over nine atoms other than H is in a wider cell than the rest. Each energy is taken against its own cell's clean slab."], "doubts": ["Some of these results are doubtful; see the notes after them."], "notes_on_the_results": {"doubts": ["Ti(CH3)Cp2* has a ring that lies on the slab, and holds its Ti by only one carbon, so it's well on the way to splitting.", "TiCp2* has a ring that lies on the slab, and holds its Ti by only one carbon, so it's well on the way to splitting."]}, "run_times": ["a search for a fragment's poses with the learned potential PET-MAD (145 atoms): 1,961 s on 16 vCPUs (Intel Xeon).", "a search for a step's saddles with the learned potential PET-MAD (145 atoms): 2,303 s on 16 vCPUs (AMD EPYC).", "rev-vdW-DF2 search for a saddle and its ends in our DFT code, with the learned potential PET-MAD choosing the steps (145 atoms): 4,293 s on 16 vCPUs (AMD EPYC).", "rev-vdW-DF2 relaxation of a slab in our DFT code (120 atoms): 102 s on 16 vCPUs (AMD EPYC).", "rev-vdW-DF2 single point on a slab in our DFT code, with a search for lower electronic states, 2 runs (120 atoms): 82 to 512 s each on 16 vCPUs (AMD EPYC, Intel Xeon).", "r²SCAN+rVV10 single point on a slab in our DFT code, with a search for lower electronic states (120 atoms): 370 s on 16 vCPUs (AMD EPYC).", "optB88-vdW single point on a slab in our DFT code, with a search for lower electronic states (120 atoms): 191 s on 16 vCPUs (Intel Xeon).", "RPBE single point on a slab in our DFT code, with a search for lower electronic states (120 atoms): 67 s on 16 vCPUs (AMD EPYC).", "searches for saddles and their ends with a learned potential, and not DFT (145 atoms): 26 s on one shared H100.", "rev-vdW-DF2 single point on a slab in our DFT code, with a search for lower electronic states (145 atoms): 338 s on 32 vCPUs (AMD EPYC).", "r²SCAN+rVV10 single point on a slab in our DFT code, with a search for lower electronic states (145 atoms): 574 s on 32 vCPUs (AMD EPYC).", "optB88-vdW single point on a slab in our DFT code, with a search for lower electronic states (145 atoms): 174 s on 32 vCPUs (AMD EPYC).", "RPBE single point on a slab in our DFT code, with a search for lower electronic states (145 atoms): 122 s on 32 vCPUs (AMD EPYC).", "rev-vdW-DF2 force constants of an adsorbate by finite differences in our DFT code, 5 runs (145 atoms): 1,345 to 2,339 s each on 16 vCPUs (AMD EPYC, Intel Xeon)."]}